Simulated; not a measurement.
{"formula": "LiAcUO5", "space_group": "C2/c", "property": "refractive index and optical absorption", "method": {"name": "r²SCAN by independent particles, moved to HSE06's gap, without excitons, local fields, phonons or spin–orbit coupling", "program": "dft", "known_error": "In our tests on 54 crystals with direct gaps over 1.2 eV, it missed the refractive index measured below the gap by 3% on average, while Abbe numbers were about a quarter too high, and absorption near the edge was often only half the measured."}, "notes": ["The onsets share the error of HSE06's gap. In our three tests on gaps that end in an empty f level, HSE06 without spin–orbit coupling lay 0 to 1.1 eV above the measured optical gap.", "Coordinates of k are in the reciprocal axes of the conventional cell.", "The remaining notes are on the crystal's structure and ground state.", "Where empty 5f levels set the gap, that in r²SCAN can be far narrower than a hybrid functional's, and we haven't tested it against measurement.", "With spin–orbit coupling a gap in r²SCAN is usually too narrow, so it needn't be nearer the real one than the gap without."], "caution": "Some of these results are doubtful; see the notes after them.", "structure": {"cell": {"a": 6.773, "b": 9.705, "c": 7.72, "beta": 108.43}, "sites": [["Li", "4e", 0, 0.3116, 0.25], ["Ac", "4e", 0, 0.6512, 0.25], ["U", "4a", 0, 0, 0], ["O", "4e", 0, 0.9054, 0.25], ["O", "8f", 0.1089, 0.1873, 0.1065], ["O", "8f", 0.1909, 0.4467, 0.4362]], "relaxed_in": "r²SCAN", "starting_structure": "a calculated one from the Alexandria database"}, "values": {"refractive_index_at_long_wavelengths": 1.98, "electronic_permittivity": 3.91, "refractive_index_at_589_nm": 2.02, "refractive_index_at_589_nm_by_polarisation": {"at 13° from c": 1.95, "along b": 2.03, "at 31° from a": 2.08}, "birefringence_at_long_wavelengths": 0.13, "birefringence_at_589_nm": 0.135, "abbe_number": 31, "onset_of_direct_absorption_at_1_per_μm_eV": 4.26, "onset_above_band_gap_eV": 0.48, "onset_of_direct_absorption_at_10_per_μm_eV": 4.9, "direct_absorption_at_589_nm_per_μm": 0, "efficiency_of_an_ideal_solar_cell_0.5_μm_thick_by_direct_absorption_percent": 0.0}, "ground_state": {"method": "r²SCAN", "program": "dft", "energy_above_hull_meV_per_atom": 27, "magnetic_order": "none"}, "notes_on_the_results": {"notes": ["Every transition is moved up by 1.63 eV, which makes the least direct gap 3.77 eV, as in HSE06. That is also its band gap.", "The transition across r²SCAN's least direct gap, at the zone-boundary point k = (0, 1, 0), is forbidden or nearly so: its Kane energy 2|p|²/m is under 0.01 eV. No transition at that point up to 3.0 eV higher has a mean Kane energy of 1 eV.", "Direct absorption that is under 1 per μm, but can still matter in a thick piece, begins at the least direct gap of 3.77 eV.", "Some polarisation reaches 1 per μm at 4.22 eV, and each has done so by 4.38 eV. But they don't all reach it at once until 4.58 eV.", "Up to 11 eV, the mean ε₂, smoothed by 0.1 eV, has peaks of 3.0 at 5.6 eV, 4.9 at 8.3 eV and 4.6 at 9.4 eV.", "With an empty 5f shell, the real absorption can begin far under HSE06's gap. UO₃'s begins about 1 eV under it (Wei et al., Chem. Sci. 16, 6744, 2025), and uranyl salts absorb from 2.5 eV (Skrodzki et al., Sci. Rep. 8, 11629, 2018), though our HSE06 gives UO₂F₂ a gap of 5.0 eV. If p, d or f levels of uranium form a band edge, spin–orbit coupling mixes them, which can brighten a weak or forbidden transition, though not one that parity forbids, and can shrink the spread between polarisations. r²SCAN misplaces the f levels of uranium, so the transitions from or to them are unreliable.", "Spin–orbit coupling, which is left out, narrows the least direct gap by 0.26 eV, and may move the onsets by as much."]}, "run_times": {"this_property": ["HSE06 single point with band energies (16 atoms, 45 k-points, bands at 6 k-points): 3.2 min on 16 vCPUs (AMD EPYC).", "r²SCAN single point with independent-particle optics, 2 runs (16 atoms, 84 k-points): 40 s (1 k-point for the optics, 72 empty bands) and 12 min (99 empty bands, k·p interpolation between the k-points) on 4 vCPUs (Intel Xeon).", "Together these used 1.7 vCPU-hours."]}}